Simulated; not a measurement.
{"formula": "RbPbCoCl5", "space_group": "C2/c", "property": "orbital make-up of the electronic states", "method": {"name": "r²SCAN+U+rVV10 (U = 2.3 eV on Co), with Löwdin's projections of the states", "program": "our DFT code", "known_error": "In our tests on eleven compounds of Cr to Ni, VASP's U, which acts on other orbitals than our DFT code's, gave the d states 1 to 9 points more of the valence edge, in one made the lowest empty state another band's, and moved the d states' centre up by up to 0.4 eV and the anion's p down by up to 0.6 in the five where those were compared, while another choice of orbitals often changes a share by 10 to 60% of itself."}, "notes": ["Our DFT code projects the states on free atoms' orbitals, made orthogonal by Löwdin's method, and our own script averages over energy, so counts and shares are approximate.", "A shell's centre is the mean energy of the middle 80% of its filled states, over all its element's atoms, and its marks are the means around their 10% and 90% points. Its count includes its share of the bonds, so a formally empty shell has one too.", "Energies are from the valence-band top, and states are counted down to −12 eV, or −17 for Rb 4p, Pb 6s, Pb 6p and Cl 3p. A shell may have gaps between its marks, so its centre is a mean and needn't be a level. Weight in a distant band can pull a mark far out, and the centre too.", "The U lowers the filled states of the shell that it acts on and raises the empty ones, so these figures depend on its size.", "The shares of the highest filled and the lowest empty state are means over any states that are degenerate with them. Those within 0.3 eV can differ, since a flatter band nearby can outweigh that state.", "The rest of the states lies in shells that aren't named, such as most elements' outer s, or in no orbital, as between the atoms. Most metals' empty p shells aren't projected on, so their neighbours' counts and shares take in part of that weight.", "These states are calculated without spin–orbit coupling, which would split Pb 6p and Rb 4p.", "The remaining notes are on the crystal's structure and ground state.", "In our tests on five chlorides and bromides, the gap in r²SCAN with a U was up to 1.5 eV too narrow.", "With spin–orbit coupling a gap in r²SCAN+U+rVV10 is usually too narrow, so it needn't be nearer the real one than the gap without.", "r²SCAN+U+rVV10 can choose the wrong magnetic order, or give one to a crystal that really has none."], "caution": "The crystal's structure or ground state is in some doubt; see the notes after the results.", "values": {"filled_shells": {"Rb 4p": {"electrons_per_atom": 6.0, "centre_eV": -9.19, "lower_mark_eV": -9.2, "upper_mark_eV": -9.2}, "Pb 6s": {"electrons_per_atom": 2.0, "centre_eV": -5.95, "lower_mark_eV": -7.9, "upper_mark_eV": -0.3}, "Pb 6p": {"electrons_per_atom": 1.2, "centre_eV": null, "lower_mark_eV": null, "upper_mark_eV": -1.7}, "Co 3d": {"electrons_per_atom": 7.2, "centre_eV": -3.25, "lower_mark_eV": -5.0, "upper_mark_eV": -0.8}, "Cl 3p": {"electrons_per_atom": 5.6, "centre_eV": -2.02, "lower_mark_eV": -3.7, "upper_mark_eV": -0.9}}, "shares_within_0.3_eV_of_the_valence_band_top_percent": {"Cl 3p": 73, "Pb 6s": 19, "Co 3d": 6, "Pb 6p": 1, "the rest": 1}, "shares_within_0.3_eV_of_the_conduction_band_bottom_percent": {"Co 3d": 83, "Cl 3p": 8, "Pb 6p": 3, "the rest": 5}, "shares_of_the_highest_filled_state_percent": {"Cl 3p": 76, "Pb 6s": 22, "Co 3d": 1, "the rest": 1}, "shares_of_the_lowest_empty_state_percent": {"Co 3d": 80, "Pb 6p": 7, "Cl 3p": 6, "the rest": 6}}, "structure": {"cell": {"a": 9.009, "b": 12.363, "c": 9.739, "beta": 113.53}, "sites": [["Rb", "4e", 0, 0.3589, 0.25], ["Pb", "4a", 0, 0, 0], ["Co", "4e", 0, 0.6858, 0.25], ["Cl", "4e", 0, 0.1057, 0.25], ["Cl", "8f", 0.124, 0.211, 0.6333], ["Cl", "8f", 0.1703, 0.4216, 0.9403]], "relaxed_in": "r²SCAN+U+rVV10 (U = 2.3 eV on Co)", "starting_structure": "a calculated one from the Alexandria database"}, "ground_state": {"method": "r²SCAN+U+rVV10", "program": "our DFT code", "energy_above_hull_meV_per_atom": 69, "magnetic_order": "antiferromagnetic"}, "notes_on_the_results": {"notes": ["Part of Pb 6p lies far down, among the s bands, which pull its lower mark down to −14.3 eV, and can pull its centre too, which comes out at −4.61 eV, so neither is given as a value.", "The highest energy at which Rb 4p holds most of the states is −9.16 eV, and the next band begins 1.90 eV above that.", "The remaining notes are on the crystal's structure and ground state.", "The electrons with a U may settle in several states, and this is the lowest that a search found in this cell."]}, "run_times": {"this_property": ["Our DFT code, r²SCAN+U+rVV10 single point with density of states (16 atoms, 48 k-points, 448-point k-mesh for the density of states, spin-polarised): 5.1 min on 16 vCPUs (Intel Xeon)."]}}